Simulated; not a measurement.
{"formula": "Cm5Ru2O12", "space_group": "C2/m", "property": "refractive index and optical absorption", "method": {"name": "r²SCAN by independent particles, moved to HSE06's gap, without excitons, local fields, phonons or spin–orbit coupling", "program": "dft", "known_error": "We have no test on magnets, and in our tests on 54 other crystals with direct gaps over 1.2 eV, it missed the refractive index measured below the gap by 3% on average."}, "notes": ["The onsets share the error of HSE06's gap. We have no test on such magnets, and in our tests on four magnetic dioxides of actinides HSE06 missed the measured gap by 0.3 eV on average.", "The remaining notes are on the crystal's structure and ground state.", "Nearly all the compounds of Cm from which the hull is built are copies of like elements' compounds, so a missing competing phase is likelier than usual.", "The ground state's band edges weren't searched for again with spin–orbit coupling, so its gap with that may be too wide. The ground state's two gaps alone don't show whether spin–orbit coupling has inverted the bands.", "With spin–orbit coupling a gap in r²SCAN is usually too narrow, unless the bands are inverted, so it needn't be nearer the real one than the gap without.", "The magnetic orders were compared without spin–orbit coupling, which is strong on Ru, and can change which is lowest.", "r²SCAN can choose the wrong magnetic order, or give one to a crystal that really has none."], "caution": "Some of these results are doubtful; see the notes after them.", "structure": {"cell": {"a": 12.641, "b": 5.897, "c": 7.537, "beta": 107.41}, "sites": [["Cm", "2a", 0, 0, 0], ["Cm", "4i", 0.3061, 0, 0.1429], ["Cm", "4i", 0.3091, 0, 0.6671], ["Ru", "4h", 0, 0.2357, 0.5], ["O", "4i", 0.0005, 0, 0.6877], ["O", "4i", 0.5, 0, 0.3246], ["O", "8j", 0.1547, 0.2513, 0.0769], ["O", "8j", 0.1606, 0.2546, 0.58]], "relaxed_in": "r²SCAN", "starting_structure": "a guess, made by putting other elements into another crystal's structure, with its cell estimated from like compounds, by learned potentials and a fit to DFT's volumes"}, "values": {"refractive_index_at_long_wavelengths": 2.53, "electronic_permittivity": 6.38, "refractive_index_at_589_nm": 3.4, "refractive_index_at_589_nm_by_polarisation": {"at 21° from c": 2.9, "at 39° from a": 3.26, "along b": 3.97}, "birefringence_at_long_wavelengths": 0.252, "birefringence_at_589_nm": 1.073, "abbe_number": null, "onset_of_direct_absorption_at_1_per_μm_eV": 1.81, "onset_above_band_gap_eV": 0.1, "onset_of_direct_absorption_at_10_per_μm_eV": 2.15, "direct_absorption_at_589_nm_per_μm": 8.5, "efficiency_of_an_ideal_solar_cell_0.5_μm_thick_by_direct_absorption_percent": 25.5}, "ground_state": {"method": "r²SCAN", "program": "dft", "energy_above_hull_meV_per_atom": 0, "magnetic_order": "antiferromagnetic"}, "notes_on_the_results": {"notes": ["Every transition is moved up by 0.92 eV, which makes the least direct gap 1.71 eV, as in HSE06. That is also its band gap.", "The transition across r²SCAN's least direct gap is forbidden or nearly so: its Kane energy 2|p|²/m is under 0.01 eV. No transition at that point up to 3.0 eV higher has a mean Kane energy of 1 eV.", "Some polarisation reaches 1 per μm at 1.72 eV, and at 2.04 eV all of them do, a spread of 0.32 eV. The first polarisation lies at 3° from a and the last at 3° from c, 72° apart.", "Up to 9 eV, the mean ε₂, smoothed by 0.1 eV, has peaks of 6.8 at 2.3 eV, 3.8 at 5.6 eV and 5.8 at 7.3 eV.", "Light of 589 nm lies above the direct gap, so the index there is the real part of a complex one, which we haven't tested and which can change fast with the wavelength. The mean index doesn't rise from 656 nm to 486, where it is 3.02 and 2.56, so it has no Abbe number.", "Sunlight (AM1.5G) offers 22.3 mA/cm² above the band gap of 1.71 eV, of which a film 500 nm thick on a mirror, with no reflection at its front, absorbs 19.7. With only the radiative loss of a perfect absorber with that gap, a film's efficiency would be 25.5%. That is as uncertain as the absorption near the edge.", "The shift exceeds the gap that it corrects, so the strength of the absorption near the edge is uncertain. Where that absorption is strong, the index is uncertain too, even at long wavelengths. In a magnet one shift for all transitions is crude, and those within an ion's own shell, which colour many such crystals, are missing. Its magnetic order, with its orbitals, has less symmetry than the given structure, and so adds to any difference between polarisations. Domains, or warmth, would average that part out. With Cm, spin–orbit coupling could lower the edge by anything from almost nothing to about 1.2 eV, and no value from this spectrum is corrected for that. If p, d or f levels of Cm form a band edge, spin–orbit coupling mixes them, which can brighten a weak or forbidden transition, though not one that parity forbids, and can shrink the spread between polarisations. r²SCAN misplaces the f levels of Cm, so the transitions from or to them are unreliable.", "The remaining notes are on the crystal's structure and ground state.", "Without a U, the gap in r²SCAN of a compound with moments on an open d shell can be several times too narrow."]}, "run_times": {"this_property": ["HSE06 single point with band energies (38 atoms, 15 k-points, bands at 10 k-points, spin-polarised): 22 min on 32 vCPUs (Intel Xeon).", "r²SCAN single point with independent-particle optics, 2 runs (38 atoms, 100 k-points, spin-polarised): 12 min (1 k-point for the optics, 189 empty bands) and 68 min (254 empty bands, k·p interpolation between the k-points) on 16 vCPUs (Intel Xeon).", "Together these used 33 vCPU-hours."]}}